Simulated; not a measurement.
{"title": "Al(CH₃)₃(g) + H* → Al(CH₃)₂* + CH₄(g), at a surface Si atom on H-covered 3C-SiC(001)-2×1", "sort": "exchange with a surface group", "process": "epitaxy on 3C-SiC from the vapour, or its doping, pretreatment or contamination", "equation": "Al(CH₃)₃(g) + H* → Al(CH₃)₂* + CH₄(g)", "surface": "H-covered 3C-SiC(001)-2×1: rows of dimers, eight to a cell, on the face that ends in Si. Each dangling bond bears H. The site is a surface Si atom. In the equation, * marks a group on the surface.", "molecules": ["trimethylaluminium"], "series": [{"series": "exchange with a surface group, as the reaction changes (crystal: 3C-SiC; face: (001)-2×1; cover of the other sites: H; at a surface Si atom)", "what_changes": "the reaction", "here": "Al(CH₃)₃(g) + H* → Al(CH₃)₂* + CH₄(g)"}], "method": {"slab": "The slab has 7 atomic layers, and was built at the bulk's r²SCAN+rVV10 lattice constants. Its lowest two layers are held, as is the underside's ending of H on dimers. The top's reconstruction and cover were chosen, and weren't tested against others. For this record DFT relaxed all but the 48 held atoms of the slab's 144 (Si₆₄C₄₈H₃₂), in a periodic cell of 12.31 by 12.31 Å at 90° (1.52 nm²) that is 25 Å high.", "dft": "Plane-wave PAW DFT in our DFT code, with a cutoff of 510 eV (around which the plane waves fade out), a 2×2 mesh of k-points shifted from Γ by 0.5 and 0.5 of a step, Gaussian smearing of 0.02 eV and a dipole correction. Each gas is one molecule in a box, at the same cutoff. Structures were converged on r²SCAN+rVV10's own forces, to 0.03 eV/Å unless a doubt says otherwise, by our optimiser, in which a learned potential only chooses the next point. Each energy is then a single point with a search for lower electronic states, magnetic ones included. The values in HSE06-D3(BJ), rev-vdW-DF2, RPBE and ωB97M-V are such single points on r²SCAN+rVV10's structures, and not those methods' own minima or saddles. RPBE has no dispersion term, so can put a state that dispersion binds, as it does a large adsorbed molecule, far too high.", "search": "Paths were searched with the potential PET-MAD (PET-MAD-S 1.6, learned from r²SCAN without spin), with D3(BJ) added. From 1 choice of reacting atoms it relaxed 112 poses with the bonds half made, tried to climb from 16 of them to saddles, and drove the bonds from 10 other starts, and found 15 paths, repeats included. One of the lowest paths was then tried in DFT. Each saddle has a negative curvature in DFT, and was followed down on both sides. A lower path, or another reaction altogether, may exist. Any barrier between the gas and the path's start wasn't searched for in DFT.", "zero_point_terms": "They are harmonic, from the vibrations of 14 atoms at and around the reacting bonds, with all the others held. Each is for r²SCAN+rVV10's own states, and needn't suit a method whose value is between others. None is given for a value whose free molecule isn't wholly among those atoms.", "warnings": "The optimiser's points go through the program's interface for dynamics, which can warn of a trajectory's energy whenever the search jumps to an unrelated structure. A real change of electronic state at a given structure shows against its single point, and is then listed as a doubt."}, "known_errors": ["This sort of step hasn't been checked against measurements. Where 17 of our saddles' energies from the gas were set against experiments, mostly for small molecules on silicon and metals, r²SCAN+rVV10 was off by 0.38 eV on average (70% of their mean size), and too low in 16. On the same structures the error was 0.30 eV (55%) in rev-vdW-DF2, 0.28 eV (51%) in RPBE.", "In 94 random steps of this kind, a second search with two to four times the tries found a path more than 0.1 eV lower, or one with no barrier, in 6, where barriers averaged 1.0 eV. Six slower ones hadn't ended, and neither search can find a mechanism that wasn't among its routes.", "On our structures, mostly of non-metals, VASP's single points repeated 133 of r²SCAN+rVV10's barriers to 0.008 eV on average (1% of their mean size), and 159 reaction energies to 0.012 eV (1%). A finer k-mesh moved such values by under 0.01 eV on average (under 1%), and by 0.17 eV at most.", "Energies are electronic ones, extrapolated to no smearing, with no zero-point, thermal or entropy terms and no spin–orbit coupling. They hold for this slab and coverage, and the slab's size wasn't varied for this case."], "reacting_bonds": {"site_and_mechanism": "the two bonds swap partners", "bonds_to_form": ["Al145–Si11", "C146–H143"], "bonds_to_break": ["Al145–C146", "Si11–H143"]}, "outcome": "One saddle was found on the path.", "values": [{"quantity": "barrier", "definition": "The energy of the saddle less that of the path's start.", "eV": {"r²SCAN+rVV10": 1.28, "HSE06-D3(BJ)": 1.31, "rev-vdW-DF2": 1.28, "RPBE": 1.43, "ωB97M-V": 1.64}, "agreement": "The slab's 4 methods with dispersion span 0.36 eV, or 28% of r²SCAN+rVV10's value.", "zero_point_term_to_add_eV": {"r²SCAN+rVV10": -0.04}}, {"quantity": "saddle's energy from the gas", "definition": "The energy of the saddle less that of the reactants apart. It's negative where the saddle lies below the gas's level.", "eV": {"r²SCAN+rVV10": 0.8, "HSE06-D3(BJ)": 0.68, "rev-vdW-DF2": 0.82, "RPBE": 1.69, "ωB97M-V": 1.08}, "agreement": "The slab's 4 methods with dispersion agree on the sign, and span 0.40 eV, or 50% of r²SCAN+rVV10's value. RPBE, without dispersion, has the same sign as r²SCAN+rVV10."}, {"quantity": "reverse barrier", "definition": "The energy of the saddle less that of the path's end.", "eV": {"r²SCAN+rVV10": 1.53, "HSE06-D3(BJ)": 1.63, "rev-vdW-DF2": 1.55, "RPBE": 1.71, "ωB97M-V": 1.76}, "agreement": "The slab's 4 methods with dispersion span 0.23 eV, or 15% of r²SCAN+rVV10's value.", "zero_point_term_to_add_eV": {"r²SCAN+rVV10": -0.11}}, {"quantity": "largest rise", "definition": "Each method's own largest rise from one state to a later one, between the reactants and the products, among the states that it calculated. In r²SCAN+rVV10 it's from the path's start to the saddle.", "eV": {"r²SCAN+rVV10": 1.28, "HSE06-D3(BJ)": 1.31, "rev-vdW-DF2": 1.28, "RPBE": 1.69, "ωB97M-V": 1.64}, "agreement": "The slab's 4 methods with dispersion span 0.36 eV, or 28% of r²SCAN+rVV10's value.", "zero_point_term_to_add_eV": {"r²SCAN+rVV10": -0.04}}, {"quantity": "adsorption energy", "definition": "The energy of the path's start less that of the reactants apart. It's negative where the gas binds, before it reacts. Only places near the reacting sites were searched.", "eV": {"r²SCAN+rVV10": -0.49, "HSE06-D3(BJ)": -0.63, "rev-vdW-DF2": -0.45, "RPBE": 0.27, "ωB97M-V": -0.56}, "agreement": "The slab's 4 methods with dispersion agree on the sign, and span 0.18 eV, or 37% of r²SCAN+rVV10's value. RPBE, without dispersion, has the opposite sign to r²SCAN+rVV10."}, {"quantity": "reaction energy", "definition": "The energy of the products apart less that of the reactants apart. It's negative where the step releases energy. The surface after was relaxed from this path's end, and may not be in its lowest form.", "eV": {"r²SCAN+rVV10": -0.57, "HSE06-D3(BJ)": -0.76, "rev-vdW-DF2": -0.57, "RPBE": -0.12, "ωB97M-V": -0.49}, "agreement": "The slab's 4 methods with dispersion agree on the sign, and span 0.27 eV, or 47% of r²SCAN+rVV10's value. RPBE, without dispersion, has the same sign as r²SCAN+rVV10."}, {"quantity": "reaction energy before anything leaves", "definition": "The energy of the path's end less that of the reactants apart.", "eV": {"r²SCAN+rVV10": -0.73, "HSE06-D3(BJ)": -0.95, "rev-vdW-DF2": -0.72, "RPBE": -0.02, "ωB97M-V": -0.68}, "agreement": "The slab's 4 methods with dispersion agree on the sign, and span 0.27 eV, or 37% of r²SCAN+rVV10's value."}, {"quantity": "desorption energy of what leaves", "definition": "The energy of the products apart less that of the path's end. It includes the surface's relaxation afterwards, and no barrier to it was searched for.", "eV": {"r²SCAN+rVV10": 0.16, "HSE06-D3(BJ)": 0.19, "rev-vdW-DF2": 0.16, "RPBE": -0.1, "ωB97M-V": 0.19}, "agreement": "The slab's 4 methods with dispersion agree on the sign, and span 0.03 eV, or 19% of r²SCAN+rVV10's value. RPBE, without dispersion, has the opposite sign to r²SCAN+rVV10.", "zero_point_term_to_add_eV": {"r²SCAN+rVV10": -0.03}}], "rate_constants": {"about": "log₁₀ of rates in s⁻¹ over one saddle at one site, by harmonic transition-state theory. Each takes its method's energies, and r²SCAN+rVV10's quantum vibrations of the atoms that the zero-point terms cover, with those under 50 cm⁻¹ raised to that. The spread is that of the methods with dispersion. It isn't the whole error, since tunnelling, other paths, anharmonic motion and the other atoms' entropy are left out. None is given where a barrier is too low for the theory, or from a molecule that the method binds by under 3kT. They haven't been checked against measurements, and aren't rates of growth or etching.", "tables": [{"of": "From the path's start over the saddle. The molecule can desorb instead, so this doesn't rank gases by how readily they react.", "rates": [{"celsius": 1100, "log10_per_second": {"r²SCAN+rVV10": 8.2, "HSE06-D3(BJ)": 8.1, "rev-vdW-DF2": 8.3, "RPBE": null, "ωB97M-V": 6.9}, "spread_in_decades": 1.4}, {"celsius": 1350, "log10_per_second": {"r²SCAN+rVV10": 8.9, "HSE06-D3(BJ)": 8.9, "rev-vdW-DF2": 9.0, "RPBE": null, "ωB97M-V": 7.8}, "spread_in_decades": 1.2}, {"celsius": 1600, "log10_per_second": {"r²SCAN+rVV10": null, "HSE06-D3(BJ)": 9.4, "rev-vdW-DF2": null, "RPBE": null, "ωB97M-V": 8.5}}]}]}, "states": {"about": "All of these are r²SCAN+rVV10's, unless a key names another method. An atom's number is its place in the cell, and a bonded neighbour is any atom within about 1.3 times the sum of the covalent radii, which at a saddle can be a mere contact. Energies count from the surface before the step, with any arriving gas far away. An imaginary wavenumber is from DFT's curvature along a direction that the optimiser's model gave, so its size is a lower limit. Stiff vibrations are the harmonic ones above 1300 cm⁻¹, of the atoms around the reacting bonds alone. Bader's charges are left out where their basins were doubtful, and on a slab with covalent bonds between like atoms, where their signs can mislead. Löwdin's are on another scale, and are too positive by the electrons that their orbitals miss, as their mean shows. A slab's gap and edges are those of the whole thin slab at its k-points, surface states and underside included, so they aren't the material's own. Those points omit Γ, so they can overstate even the slab's gap, and serve only to compare states. Where a molecule has no bound empty level, its LUMO is a state of its box. The dipole is the whole cell's, and is positive where its positive end is on top.", "in_order": [{"state": "the surface before the step", "is": "a minimum", "lengths_Å": {"Si11–H143": 1.49}, "stiff_vibrations_per_cm": [2201], "bonded_neighbours_Å": {"Si11": "H143 1.49, C23 1.89, C27 1.89, Si12 2.38", "H143": "Si11 1.49"}, "loewdin_charges_e": {"Si11": 0.65, "H143": -0.08, "mean of all atoms": 0.04}, "gap_eV": {"r²SCAN+rVV10": 2.49, "HSE06-D3(BJ)": 3.03}, "band_edges_from_the_vacuum_eV": {"r²SCAN+rVV10": {"highest_filled": -5.5, "lowest_empty": -3.01}, "HSE06-D3(BJ)": {"highest_filled": -5.82, "lowest_empty": -2.79}}, "dipole_e_Å": 0.13}, {"state": "the arriving gas", "is": "a molecule of AlC₃H₉", "lengths_Å": {"Al145–C146": 1.95}, "stiff_vibrations_per_cm": [1443, 1447, 3010, 3071, 3097], "bonded_neighbours_Å": {"Al145": "C154 1.95, C150 1.95, C146 1.95", "C146": "H148 1.09, H149 1.09, H147 1.10, Al145 1.95"}, "loewdin_charges_e": {"Al145": 1.21, "C146": -0.89, "mean of all atoms": 0.03}, "homo_lumo_gap_eV": {"r²SCAN+rVV10": 5.76, "HSE06-D3(BJ)": 6.41}}, {"state": "the path's start", "is": "a minimum", "energy_eV": -0.49, "lengths_Å": {"Al145–Si11": 3.4, "C146–H143": 2.89, "Al145–C146": 1.96, "Si11–H143": 1.51}, "stiff_vibrations_per_cm": [1444, 1448, 2029, 2995, 3066, 3091], "bonded_neighbours_Å": {"Si11": "H143 1.51, C27 1.88, C23 1.88, Si12 2.38", "H143": "Si11 1.51", "Al145": "C146 1.96, C150 1.96, C154 1.96", "C146": "H148 1.09, H147 1.09, H149 1.10, Al145 1.96"}, "loewdin_charges_e": {"Si11": 0.7, "H143": -0.12, "Al145": 1.09, "C146": -0.87, "mean of all atoms": 0.04}, "gap_eV": {"r²SCAN+rVV10": 2.49, "HSE06-D3(BJ)": 3.03}, "dipole_e_Å": -0.05}, {"state": "the saddle", "is": "a saddle", "energy_eV": 0.8, "lengths_Å": {"Al145–Si11": 2.68, "C146–H143": 1.54, "Al145–C146": 2.1, "Si11–H143": 2.0}, "angles_deg": {"C146–Al145–Si11": 95, "H143–Si11–Al145": 40, "Al145–C146–H143": 54, "Si11–H143–C146": 172}, "imaginary_wavenumber_per_cm": 1261, "stiff_vibrations_per_cm": [1444, 1453, 1707, 2957, 3092, 3148], "bonded_neighbours_Å": {"Si11": "C27 1.91, C23 1.91, Si12 2.42, Al145 2.68", "H143": "Al145 1.72", "Al145": "H143 1.72, C150 1.95, C154 1.95, C146 2.10, Si11 2.68", "C146": "H148 1.09, H147 1.09, H149 1.10, Al145 2.10"}, "loewdin_charges_e": {"Si11": 0.41, "H143": 0.12, "Al145": 0.97, "C146": -0.76, "mean of all atoms": 0.04}, "gap_eV": {"r²SCAN+rVV10": 2.33, "HSE06-D3(BJ)": 2.85}, "dipole_e_Å": 0.25}, {"state": "the path's end", "is": "a minimum", "energy_eV": -0.73, "lengths_Å": {"Al145–Si11": 2.51, "C146–H143": 1.09, "Al145–C146": 4.05, "Si11–H143": 5.71}, "bonded_neighbours_Å": {"Si11": "C23 1.92, C27 1.92, Si12 2.42, Al145 2.51", "H143": "C146 1.09", "Al145": "C150 1.96, C154 1.97, Si11 2.51", "C146": "H147 1.09, H149 1.09, H148 1.09, H143 1.09"}, "loewdin_charges_e": {"Si11": 0.36, "H143": 0.18, "Al145": 0.8, "C146": -0.64, "mean of all atoms": 0.04}, "gap_eV": {"r²SCAN+rVV10": 2.47, "HSE06-D3(BJ)": 3.01}, "dipole_e_Å": 0.12}, {"state": "the surface after the step", "is": "a minimum", "lengths_Å": {"Al145–Si11": 2.5}, "bonded_neighbours_Å": {"Si11": "C23 1.92, C27 1.92, Si12 2.42, Al145 2.50", "Al145": "C150 1.96, C154 1.96, Si11 2.50"}, "loewdin_charges_e": {"Si11": 0.36, "Al145": 0.81, "mean of all atoms": 0.04}, "gap_eV": {"r²SCAN+rVV10": 2.47, "HSE06-D3(BJ)": 3.01}, "band_edges_from_the_vacuum_eV": {"r²SCAN+rVV10": {"highest_filled": -5.54, "lowest_empty": -3.07}, "HSE06-D3(BJ)": {"highest_filled": -5.87, "lowest_empty": -2.86}}, "dipole_e_Å": 0.1}, {"state": "the leaving gas", "is": "a molecule of CH₄", "lengths_Å": {"C146–H143": 1.09}, "bonded_neighbours_Å": {"H143": "C146 1.09", "C146": "H148 1.09, H143 1.09, H149 1.09, H147 1.09"}, "loewdin_charges_e": {"H143": 0.21, "C146": -0.65, "mean of all atoms": 0.04}, "homo_lumo_gap_eV": {"r²SCAN+rVV10": 9.74, "HSE06-D3(BJ)": 10.18}}]}, "structures": {"about": "Positions in Å of the reacting groups and the atoms that hold them, with the vacuum along +z. The slab is periodic in its plane, so two bonded atoms may be printed a cell apart. The minima and saddles are r²SCAN+rVV10's.", "the path's start": "Si11 6.53 6.16 13.78; Si12 8.90 6.16 13.79; C23 6.17 4.61 12.77; C27 6.17 7.70 12.77; H143 5.80 6.16 15.11; Al145 6.39 6.17 17.18; C146 4.50 6.19 17.69; H147 3.97 7.08 17.34; H148 3.95 5.31 17.36; H149 4.44 6.21 18.78; C150 7.41 4.49 17.29; H151 8.29 4.46 16.64; H152 7.80 4.43 18.31; H153 6.83 3.59 17.12; C154 7.45 7.82 17.28; H155 7.83 7.88 18.30; H156 8.33 7.83 16.63; H157 6.89 8.74 17.10", "the saddle": "Si11 6.48 6.16 13.88; Si12 8.90 6.16 13.76; C23 6.18 4.61 12.79; C27 6.18 7.70 12.78; H143 5.50 6.16 15.62; Al145 6.97 6.16 16.51; C146 4.94 6.17 17.05; H147 4.33 7.06 16.93; H148 4.32 5.27 16.94; H149 5.32 6.18 18.08; C150 7.72 4.47 17.12; H151 8.77 4.34 16.86; H152 7.67 4.51 18.22; H153 7.18 3.57 16.82; C154 7.73 7.85 17.12; H155 7.66 7.82 18.21; H156 8.80 7.94 16.88; H157 7.23 8.75 16.79", "the path's end": "Si11 6.44 6.15 13.87; Si12 8.86 6.16 13.80; C23 6.18 4.61 12.76; C27 6.18 7.70 12.76; H143 1.76 7.80 16.70; Al145 5.23 6.17 16.07; C146 1.57 7.11 17.52; H147 0.51 7.14 17.79; H148 1.84 6.10 17.22; H149 2.17 7.40 18.38; C150 4.95 4.57 17.17; H151 5.92 4.27 17.59; H152 4.32 4.85 18.02; H153 4.52 3.69 16.70; C154 5.22 7.81 17.16; H155 4.95 7.53 18.18; H156 6.22 8.26 17.20; H157 4.54 8.59 16.84"}, "run_times": ["relaxations with the learned potential PET-MAD and D3(BJ) (144 atoms): 103 s on 8 vCPUs (AMD EPYC).", "search for the step's paths with the learned potential PET-MAD and D3(BJ) (157 atoms): 1,668 s on 16 vCPUs (AMD EPYC).", "r²SCAN+rVV10 relaxation in our DFT code, with the learned potential PET-MAD choosing the steps, 4 runs (144 to 157 atoms): 52 to 127 s each on 16 vCPUs (AMD EPYC).", "r²SCAN+rVV10 single point in our DFT code, with a search for lower electronic states, 7 runs (144 to 157 atoms): 103 to 410 s each on 16 vCPUs (AMD EPYC, Intel Xeon, Intel Xeon Platinum 8488C).", "r²SCAN+rVV10 relaxation of a molecule in our DFT code, with the learned potential PET-MAD choosing the steps, 2 runs (5 to 13 atoms): 23 to 24 s each on 8 vCPUs (AMD EPYC).", "r²SCAN+rVV10 single point of a molecule in our DFT code, with a search for lower electronic states, 2 runs (5 to 13 atoms): 24 to 32 s each on 8 vCPUs (AMD EPYC, AMD EPYC 9755).", "r²SCAN+rVV10 search for saddles and their ends in our DFT code, with the learned potential PET-MAD choosing the steps (157 atoms): 600 s on 16 vCPUs (AMD EPYC).", "rev-vdW-DF2 single point of a molecule in our DFT code, with a search for lower electronic states, 2 runs (5 to 13 atoms): 16 to 19 s each on 8 vCPUs (AMD EPYC, AMD EPYC 9755).", "RPBE single point of a molecule in our DFT code, with a search for lower electronic states, 2 runs (5 to 13 atoms): 7 to 10 s each on 8 vCPUs (AMD EPYC).", "HSE06-D3(BJ) single point of a molecule in our DFT code, with a search for lower electronic states, 2 runs (5 to 13 atoms): 12 to 24 s each on 8 vCPUs (AMD EPYC).", "ωB97M-V single point of a molecule in our DFT code, with a search for lower electronic states, 2 runs (5 to 13 atoms): 51 to 55 s each on 8 vCPUs (AMD EPYC, AMD EPYC 9755).", "rev-vdW-DF2 single point in our DFT code, with a search for lower electronic states (144 atoms): 55 s on 16 vCPUs (AMD EPYC).", "RPBE single point in our DFT code, with a search for lower electronic states (144 atoms): 46 s on 16 vCPUs (AMD EPYC).", "HSE06-D3(BJ) single point in our DFT code, with a search for lower electronic states (144 atoms): 21 s on one H200.", "ωB97M-V single point in our DFT code, with a search for lower electronic states (144 atoms): 75 s on one H200.", "rev-vdW-DF2 single points on 4 structures in our DFT code, with a search for lower electronic states (157 atoms): 513 s on 16 vCPUs (Intel Xeon).", "RPBE single points on 4 structures in our DFT code, with a search for lower electronic states (157 atoms): 325 s on 16 vCPUs (Intel Xeon 6975P-C).", "HSE06-D3(BJ) single points on 4 structures in our DFT code, with a search for lower electronic states (157 atoms): 3,376 s on 16 vCPUs (Intel Xeon).", "ωB97M-V single points on 4 structures in our DFT code, with a search for lower electronic states (157 atoms): 12,640 s on 16 vCPUs (AMD EPYC).", "r²SCAN+rVV10 force constants by finite differences in our DFT code, 5 runs (144 to 157 atoms): 784 to 2,036 s each on 16 vCPUs (AMD EPYC, AMD EPYC 9755, Intel Xeon).", "r²SCAN+rVV10 force constants by finite differences in our DFT code, 2 runs (5 to 13 atoms): 60 to 178 s each on 8 vCPUs (AMD EPYC)."]}